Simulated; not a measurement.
{"formula": "HfZrO4", "space_group": "P2_1/c", "property": "infrared spectrum", "method": {"name": "r²SCAN, from the harmonic vibrations at Γ and the Born charges", "program": "dft", "known_error": "In our tests of r²SCAN on 200 measured infrared and Raman lines of 41 crystals, half of the frequencies were within 1.6% and nine in ten within 7%, soft ones worst, but no intensity was compared with a measurement."}, "notes": ["By symmetry, the optical modes are 6Ag + 6Bg, seen in Raman spectra alone; and 11Au + 10Bu, seen in infrared spectra alone.", "Only a few kinds of bond are examined in naming a mode's motion, so it may also stretch others.", "The lines are at their harmonic, transverse frequencies. Stability away from Γ wasn't calculated. Intensities are areas, averaged over directions and for a mole of the formula as it's written. A relative one has the largest as 100, and is null where symmetry forbids the line. Brackets give the direction of the field that is absorbed. Only the main shares of the kinetic energy are given.", "The values leave out spin–orbit coupling.", "The remaining notes are on the crystal's structure and ground state.", "The gap in r²SCAN is typically 20 to 30% too narrow, by our tests."], "caution": "The crystal's structure or ground state is in some doubt; see the notes after the results.", "structure": {"cell": {"a": 5.834, "b": 4.853, "c": 5.833, "beta": 112.55}, "sites": [["Hf", "2a", 0, 0, 0], ["Zr", "2d", 0.5, 0, 0.5], ["O", "4e", 0.151, 0.1963, 0.3452], ["O", "4e", 0.3456, 0.6929, 0.6507]], "relaxed_in": "r²SCAN", "starting_structure": "a calculated one from the Materials Project"}, "values": {"infrared_active_lines": 21, "strongest_line_cm-1": 267, "its_intensity_km_per_mol": 2606, "total_intensity_km_per_mol": 8410, "highest_polar_longitudinal_frequency_cm-1": 738, "lines": [{"frequency_cm-1": 92, "symmetry": "Au (∥ b)", "relative_intensity": 0, "raman_active": false, "kinetic_energy": "Hf 55%, Zr 39%"}, {"frequency_cm-1": 93, "symmetry": "Bu (⊥ b)", "relative_intensity": 0, "raman_active": false, "kinetic_energy": "Hf 49%, Zr 45%"}, {"frequency_cm-1": 106, "symmetry": "Au (∥ b)", "relative_intensity": 0, "raman_active": false, "kinetic_energy": "Hf 70%, Zr 27%"}, {"frequency_cm-1": 123, "symmetry": "Ag", "relative_intensity": null, "raman_active": true, "kinetic_energy": "O 100%"}, {"frequency_cm-1": 125, "symmetry": "Bu (⊥ b)", "relative_intensity": 0, "raman_active": false, "kinetic_energy": "Hf 57%, Zr 41%"}, {"frequency_cm-1": 128, "symmetry": "Au (∥ b)", "relative_intensity": 0, "raman_active": false, "kinetic_energy": "Zr 55%, Hf 43%"}, {"frequency_cm-1": 207, "symmetry": "Au (∥ b)", "relative_intensity": 45, "raman_active": false, "kinetic_energy": "O 83%"}, {"frequency_cm-1": 208, "symmetry": "Bu (⊥ b)", "relative_intensity": 46, "raman_active": false, "kinetic_energy": "O 82%"}, {"frequency_cm-1": 220, "symmetry": "Au (∥ b)", "relative_intensity": 4, "raman_active": false, "kinetic_energy": "O 92%"}, {"frequency_cm-1": 221, "symmetry": "Bu (⊥ b)", "relative_intensity": 2, "raman_active": false, "kinetic_energy": "O 94%"}, {"frequency_cm-1": 254, "symmetry": "Au (∥ b)", "relative_intensity": 4, "raman_active": false, "kinetic_energy": "Zr 57%, Hf 37%"}, {"frequency_cm-1": 259, "symmetry": "Bu (⊥ b)", "relative_intensity": 9, "raman_active": false, "kinetic_energy": "Zr 59%, Hf 32%"}, {"frequency_cm-1": 267, "symmetry": "Bu (⊥ b)", "relative_intensity": 100, "raman_active": false, "kinetic_energy": "O 73%, Hf 17%", "motion": "stretches Hf–O and Zr–O"}, {"frequency_cm-1": 291, "symmetry": "Bg", "relative_intensity": null, "raman_active": true, "kinetic_energy": "O 100%"}, {"frequency_cm-1": 291, "symmetry": "Ag", "relative_intensity": null, "raman_active": true, "kinetic_energy": "O 100%"}, {"frequency_cm-1": 319, "symmetry": "Bu (⊥ b)", "relative_intensity": 12, "raman_active": false, "kinetic_energy": "Zr 63%, Hf 20%, O 17%"}, {"frequency_cm-1": 322, "symmetry": "Au (∥ b)", "relative_intensity": 0, "raman_active": false, "kinetic_energy": "Zr 67%, Hf 21%"}, {"frequency_cm-1": 391, "symmetry": "Bg", "relative_intensity": null, "raman_active": true, "kinetic_energy": "O 100%"}, {"frequency_cm-1": 408, "symmetry": "Bu (⊥ b)", "relative_intensity": 3, "raman_active": false, "kinetic_energy": "O 84%", "motion": "stretches Zr–O"}, {"frequency_cm-1": 408, "symmetry": "Au (∥ b)", "relative_intensity": 0, "raman_active": false, "kinetic_energy": "O 86%", "motion": "stretches Zr–O and Hf–O"}, {"frequency_cm-1": 412, "symmetry": "Au (∥ b)", "relative_intensity": 0, "raman_active": false, "kinetic_energy": "O 97%", "motion": "stretches Zr–O and Hf–O"}, {"frequency_cm-1": 449, "symmetry": "Au (∥ b)", "relative_intensity": 49, "raman_active": false, "kinetic_energy": "O 95%", "motion": "stretches Hf–O and Zr–O"}, {"frequency_cm-1": 451, "symmetry": "Bu (⊥ b)", "relative_intensity": 47, "raman_active": false, "kinetic_energy": "O 95%", "motion": "stretches Hf–O"}, {"frequency_cm-1": 468, "symmetry": "Bg", "relative_intensity": null, "raman_active": true, "kinetic_energy": "O 100%", "motion": "stretches Zr–O"}, {"frequency_cm-1": 469, "symmetry": "Ag", "relative_intensity": null, "raman_active": true, "kinetic_energy": "O 100%", "motion": "stretches Zr–O and Hf–O"}, {"frequency_cm-1": 508, "symmetry": "Ag", "relative_intensity": null, "raman_active": true, "kinetic_energy": "O 100%", "motion": "stretches Hf–O and Zr–O"}, {"frequency_cm-1": 511, "symmetry": "Bg", "relative_intensity": null, "raman_active": true, "kinetic_energy": "O 100%", "motion": "stretches Hf–O"}, {"frequency_cm-1": 555, "symmetry": "Bu (⊥ b)", "relative_intensity": 0, "raman_active": false, "kinetic_energy": "O 98%", "motion": "stretches Hf–O and Zr–O"}, {"frequency_cm-1": 555, "symmetry": "Au (∥ b)", "relative_intensity": 0, "raman_active": false, "kinetic_energy": "O 98%", "motion": "stretches Hf–O and Zr–O"}, {"frequency_cm-1": 614, "symmetry": "Ag", "relative_intensity": null, "raman_active": true, "kinetic_energy": "O 100%", "motion": "stretches Hf–O and Zr–O"}, {"frequency_cm-1": 667, "symmetry": "Bg", "relative_intensity": null, "raman_active": true, "kinetic_energy": "O 100%", "motion": "stretches Zr–O and Hf–O"}, {"frequency_cm-1": 668, "symmetry": "Ag", "relative_intensity": null, "raman_active": true, "kinetic_energy": "O 100%", "motion": "stretches Hf–O and Zr–O"}, {"frequency_cm-1": 790, "symmetry": "Bg", "relative_intensity": null, "raman_active": true, "kinetic_energy": "O 100%", "motion": "stretches Hf–O and Zr–O"}]}, "ground_state": {"method": "r²SCAN", "program": "dft", "energy_above_hull_meV_per_atom": 52, "magnetic_order": "none"}, "notes_on_the_results": {"notes": ["The Born charges, as means over directions and each element's atoms, are 5.60 for Hf, 5.75 for Zr and −2.84 for O. A line's dipole needn't follow from the mean Born charges, since their principal values run from −4.10 to −1.34 for O.", "The remaining notes are on the crystal's structure and ground state.", "Another structure of this formula, one from the Materials Project in space group I4_1md, lies 14 meV per atom below the crystal."]}, "run_times": {"this_property": ["r²SCAN DFPT Γ-point phonons, permittivity and Born charges with their ground state (12 atoms, 64 k-points, further k-points of its own for the field's response): 64 s on 4 vCPUs (AMD EPYC 9R45)."]}}